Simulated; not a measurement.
{"formula": "Na2CaThF8", "space_group": "I-4m2", "property": "effective masses", "method": {"name": "r²SCAN without spin–orbit coupling or phonons, as the bare bands' conductivity masses, averaged over each edge's carriers at 300 K", "program": "The DFT code and BoltzTraP2 26.3.1"}, "notes": ["A carrier's mass is the harmonic mean over directions.", "The distance to the next band is the least at one k-point, among the states within 0.1 eV of the edge.", "In reality an actinide's 5f bands are much changed by spin–orbit coupling and by correlation, which are left out, so the figures for any edge that is made of them are only a rough guide.", "Coordinates of k are in the reciprocal axes of the conventional cell.", "The remaining notes are on the crystal's structure and ground state.", "The gap of a halide in r²SCAN is typically 25 to 35% too narrow, by our tests."], "caution": "Some of these results are doubtful; see the notes after them.", "values": {"electron_mass_mₑ": 13, "electron_masses_by_direction_mₑ": {"in the ab plane": 9.8, "along c": 34}, "electron_density_of_states_mass_mₑ": 23, "effective_density_of_conduction_states_at_300_K_per_cm3": 2.7e+21, "conduction_bottom_at": "Γ", "distance_to_the_next_conduction_band_eV": 0.0, "hole_mass_mₑ": 3.9, "hole_masses_by_direction_mₑ": {"in the ab plane": 4.8, "along c": 2.9}, "hole_density_of_states_mass_mₑ": 3.9, "effective_density_of_valence_states_at_300_K_per_cm3": 2e+20, "valence_top_at": "Γ", "distance_to_the_next_valence_band_eV": 0.06}, "structure": {"cell": {"a": 5.511, "c": 10.996}, "sites": [["Na", "2a", 0, 0, 0], ["Na", "2c", 0, 0.5, 0.25], ["Ca", "2b", 0, 0, 0.5], ["Th", "2d", 0, 0.5, 0.75], ["F", "16j", 0.2377, 0.2523, 0.6264]], "relaxed_in": "r²SCAN", "starting_structure": "a calculated one from the Alexandria database"}, "ground_state": {"method": "r²SCAN", "program": "dft", "energy_above_hull_meV_per_atom": 6, "magnetic_order": "none"}, "notes_on_the_results": {"notes": ["With spin–orbit coupling the conduction bottom is at a point near k = (0.46, 0, 0.13), so the electrons' masses may differ from these."], "on_the_method": {"known_error": "We have no test on bands as narrow as its electrons' and holes', whose masses depend strongly on the functional, and whose real carriers often hop as small polarons."}}, "run_times": {"this_property": ["r²SCAN single point with band energies, 3 runs (12 atoms, 75 k-points): from 9 s (bands at 1 k-point) to 20 s (bands at 60 k-points) on 4 vCPUs (Intel Xeon), summing to 49 s.", "r²SCAN single point with band energies, 3 runs (12 atoms, 75 k-points): from 22 s (bands at 244 k-points) to 27 s (bands at 320 k-points) on 16 vCPUs (Intel Xeon), summing to 73 s.", "BoltzTraP2, band interpolation and Boltzmann transport (12 atoms, 15 bands, 318 irreducible k-points): 9 s on 4 vCPUs (AMD EPYC).", "Together these used 23 vCPU-minutes."]}}